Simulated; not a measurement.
{"formula": "CH8BLiN2O", "space_group": "C2/c", "property": "spin–orbit splittings at the band edges", "method": {"name": "r²SCAN with spin–orbit coupling", "program": "dft", "known_error": "In our tests on 11 semiconductors with no atom heavier than tellurium, r²SCAN's split-off energies were typically 5% under the measured ones (in Carrier and Wei, arXiv:cond-mat/0403409), while its gaps are usually too narrow, and its spin splittings have had only one test against measurement (Sakano et al., arXiv:1205.3005)."}, "notes": ["The bands, and so the gap, were made self-consistent with spin–orbit coupling, with no atom moved.", "The crystal has an inversion, which with time reversal keeps every level twofold, so no band's spins are split.", "Coordinates of k are in the reciprocal axes of the conventional cell.", "The remaining notes are on the crystal's structure and ground state.", "The gap in r²SCAN+rVV10 is typically 20 to 30% too narrow, by our tests."], "structure": {"cell": {"a": 14.417, "b": 5.739, "c": 13.198, "beta": 119.12}, "sites": [["Li", "4e", 0, 0.2176, 0.25], ["Li", "4e", 0, 0.7491, 0.25], ["B", "8f", 0.1364, 0.4756, 0.3779], ["C", "8f", 0.103, -0.0057, 0.6343], ["O", "8f", 0.0437, 0.0145, 0.6788], ["N", "8f", 0.1204, 0.1746, 0.5811], ["N", "8f", 0.1501, 0.2111, 0.1377], ["H", "8f", 0.0512, 0.5007, 0.3769], ["H", "8f", 0.0727, 0.3147, 0.5618], ["H", "8f", 0.1362, 0.4131, 0.7985], ["H", "8f", 0.1491, 0.2697, 0.3648], ["H", "8f", 0.1585, 0.3235, 0.2005], ["H", "8f", 0.1647, 0.1592, 0.5412], ["H", "8f", 0.2083, 0.4592, 0.9704], ["H", "8f", 0.2054, 0.2177, 0.1115]], "relaxed_in": "r²SCAN+rVV10", "starting_structure": "a calculated one from the Materials Cloud three-dimensional crystals database, as copied in the data set Massive Atomic Diversity"}, "values": {"r²SCAN_gap_without_the_coupling_eV": 6.11, "r²SCAN_gap_with_the_coupling_eV": 6.11, "valence_top_at": "near k = (0, 0.56, 0.17)", "conduction_bottom_at": "near k = (0.63, 0, −0.46)", "valence_spin_splitting_meV": 0, "valence_spin_splitting_coefficient_α_eV_Å": 0, "conduction_spin_splitting_meV": 0, "conduction_spin_splitting_coefficient_α_eV_Å": 0}, "ground_state": {"method": "r²SCAN+rVV10", "program": "dft", "energy_above_hull_meV_per_atom": 270, "magnetic_order": "none"}, "notes_on_the_results": {"notes": ["Without the coupling, neither edge is a threefold level that lies clear of the other bands, so no split-off energy is given."]}, "run_times": {"this_property": ["r²SCAN single point, 2 runs (56 atoms): 7 s (24 k-points) and 15 s (100 k-points) on 16 vCPUs (AMD EPYC).", "r²SCAN single point with band energies, 3 runs (56 atoms, 24 k-points): from 9 s (bands at 20 k-points) to 14 s (bands at 65 k-points) on 16 vCPUs (AMD EPYC), summing to 35 s.", "r²SCAN+SOC single point with band energies (56 atoms, 24 k-points, with a search for the band edges over many further k-points): 25 s on 16 vCPUs (AMD EPYC).", "Together these used 22 vCPU-minutes."]}}